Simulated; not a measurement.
{"formula": "BaAg", "space_group": "Pnma", "property": "surface energy and work function", "of": {"face": "(1 0 0)", "termination": "Ba, with Ag at 1.30 Å beneath it as cut"}, "method": {"name": "r²SCAN on a slab", "program": "dft", "known_error": "In our r²SCAN tests, work functions were 0.2 eV too low on average and up to 0.7 (37 faces of 16 crystals), and five elements' mean surface energies within 21% of measurement; compounds' are untested."}, "notes": ["The surface stress is rough: in our test on one face of a metal, it went from 0.8 to 1.9 N/m with the mesh and the thickness.", "The cut breaks 18.2 Ba–Ag (3.48 to 3.53 Å) and 12.1 Ba–Ba (4.32 Å) bonds per nm², for the two new faces together.", "The slab is bare and stoichiometric. A learned potential (PET-OMat) chose its cut and starting positions, from which r²SCAN relaxed it. A reconstruction may have been missed, and no other thickness was tried."], "structure": {"cell": {"a": 8.749, "b": 4.976, "c": 6.641}, "sites": [["Ba", "4c", 0.1813, 0.25, 0.1308], ["Ag", "4c", 0.033, 0.25, 0.6129]], "relaxed_in": "r²SCAN", "starting_structure": "a measured one from the Crystallography Open Database", "slab": {"atoms": 16, "thickness_A": 17.5, "surface_cell": {"a": 4.98, "b": 6.64, "gamma": 90.0}}}, "values": {"surface_energy_J_per_m2": 0.55, "work_function_eV": 2.09, "tensile_surface_stress_averaged_over_directions_N_per_m": 0.7, "outer_atoms_move_out_from_slab_middle_A": {"Ba": -0.1}}, "ground_state": {"method": "r²SCAN", "program": "dft", "energy_above_hull_meV_per_atom": 0, "magnetic_order": "none"}, "notes_on_the_results": {"notes": ["Another cut of this face gives 0.59 J/m²."]}, "run_times": {"this_property": ["The learned potential PET-OMat, first guess at the structure, which DFT may not use (8 atoms): 9 s on 4 vCPUs (AMD EPYC).", "The learned potential PET-OMat, screening and relaxations of candidate slabs, 3 runs (at most 112 atoms): from 20 s (1 face) to 2.2 min (14 faces) on 16 vCPUs, summing to 2.9 min.", "r²SCAN relaxation in a fixed cell, 5 runs (cell with vacuum): from 23 s (16 atoms, 40 k-points, 4 steps) to 48 s (24 atoms, 32 k-points, 4 steps) on 16 vCPUs (AMD EPYC), summing to 3.0 min.", "r²SCAN single point, 8 runs: from 14 s (8 atoms, 770 k-points) to 56 s (16 atoms, 77 k-points, cell with vacuum) on 16 vCPUs (AMD EPYC), summing to 4.1 min.", "Together these used 2.7 vCPU-hours.", "These runs were for 5 cuts of its faces together."]}}